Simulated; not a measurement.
{"title": "A matched pair for the selective deposition of Mo: MoCl₅, with AcOH as the inhibitor, on oxidised Ru and on SiO₂", "precursor": "MoCl₅ [molybdenum pentachloride]", "inhibitor": "AcOH [acetic acid]", "co-reactant": "H₂ [hydrogen]", "series": ["Selective deposition: MoCl₅ [molybdenum pentachloride], after AcOH [acetic acid], on two surfaces. The first is each member in turn, and the second is amorphous SiO₂ with 4.1 OH per nm²", "Selective deposition: MoCl₅ [molybdenum pentachloride], after each inhibitor, on two surfaces. The first is a disordered RuO₂ layer on Ru(0001), with 3.8 OH per nm² (a model of ruthenium's native oxide), and the second is amorphous SiO₂ with 4.1 OH per nm²"], "method": "Plane-wave PAW DFT, on periodic slabs. Learned potentials quenched any glass and proposed the poses and paths, and r²SCAN+rVV10 refined the lowest, so it gives the structures, bond lengths and charges. The other functionals' energies are single points on those structures, with hybrids only where the slab has a gap. A lower pose or path may exist, and only a few sorts of first reaction were searched. On a layer those were up to three sorts at what is left of the surface, and one attack on the inhibitor.", "known_errors": "Such calculations failed our test of whether they predict a measured selectivity. A kinetic rule, which we fixed beforehand, turned their energies into a call of growth on one surface, on the other, or with no selectivity. It was right for 22 of 50 published cases (44%), where always saying “no selectivity” is right for 25. Of the 25 selective cases it got 6 and had 3 backwards, and it called 9 of the other 25 selective. Where all the functionals agreed it was right for 19 of 38. On 24 further cases it got 11, as does that same guess. This tests the slabs, the energies and that rule together, and says nothing of any one energy's accuracy. The simpler comparisons of rates that are given here weren't tested themselves, and neither they nor the methods' agreement should be read as a forecast of whether or where a film grows. Each surface is one small, ideal patch, which is taken to stay as it is. A rate is that of the most reactive site that was found, however scarce, so a face with few such sites can seem as reactive as one with many. Steps, grain boundaries, dirt, later reactions, the precursor's decomposition in the gas and the growth of nuclei are left out, so a ratio of first steps' rates isn't a film's selectivity. This method's transition states missed our check against measurements: r²SCAN+rVV10 put 18 of 19, mostly of small molecules on silicon and metals, lower against the gas than experiments do, and was off by 0.38 eV on average (76% of their mean size, or 3.7 decades in a rate at 250 °C), and rev-vdW-DF2 by 0.30 eV (59%). A second check judged r²SCAN+rVV10's mean errors by pass marks that we fixed beforehand. Its measurements are mostly of small molecules, and its desorptions mostly of weakly bound ones, near 200 K. The 55 free-energy barriers to desorption from metals were 22% off, mostly too high, which passes, but is no better than guessing one value for all (rev-vdW-DF2 was 30% off, mostly too low, and misses). Without Au and Ag r²SCAN+rVV10's error is 32%, which would miss. The 31 on bare oxides and graphite were 18% off, which passes (rev-vdW-DF2 was 29% off, and misses). The 20 prefactors of desorption were 1.5 decades off, mostly too high, which only just passes, but is no better than guessing one value for all. The 16 free-energy barriers to a first reaction on metals were 26% off, mostly too low, which misses (rev-vdW-DF2 was 26% off, mostly too low, and misses). The 14 free-energy barriers to a layer's decomposition on metals were 51% off, mostly too high, which misses, and is no better than guessing one value for all (rev-vdW-DF2 was 50% off, and misses). The worst was four times too high, in a perfect layer that left its fragments no free site, and 3 more layers gave no value. The 10 chances that a precursor reacts at a collision were 4.2 decades off, too high in 8, which misses, and is no better than guessing one value for all (rev-vdW-DF2 was 4.0 decades off, too high in 8, and misses). About half of those references are our estimates from the dose that saturates a face, whereas the calculation is for its best site. The 12 chances that H₂ or CH₄ reacts at a collision with a metal were 1.6 decades off, too high in 12, which passes (rev-vdW-DF2 was 1.0 decades off, too high in 10, and passes). The 43 full layers' densities were 27% off, which misses. On metals the outcome was right for 42 of 43 molecules that react on heating, and 18 of 27 that leave whole, which misses. Another 5 of its slowest cases hadn't ended. No rate was checked for a precursor of Mo, Ru or Hf, on a native oxide, or for any precursor on a layer. The SiO₂ slab isn't in its lowest form. The values here count from the slab as it was prepared, unless they say otherwise.", "definitions": "Energies are electronic ones, in eV, with no zero-point term. A binding energy, a top and a reaction energy count from the surface and the molecule apart, and are negative where they lie lower. A reaction's top is its highest saddle, or what stands in for one, and its products may lie higher still. Its barrier is that top above the whole molecule's bound state, as it's given. No barrier was searched between that state and the gas or a path's start, so the desorption barrier is taken as the binding's size. A reaction's values are those of the site where its path was followed, and its product may lie lower at another. A table of the fastest reaction's rates takes each method's own fastest at each temperature. But on a layer each reaction's way in from the gas was followed too, and gives the top where it's the harder step. A layer's loss counts from the intact layer, with any co-reactant apart. It's that of one of the better-held molecules, so a weaker one may go sooner, and the last ones later. A method that has no value for it is given r²SCAN+rVV10's in the fates. Those and the uptakes are a freshly dosed layer's, before any co-reactant. A star marks what is bound to the surface, and ·H a molecule or ligand that has taken up a hydrogen.", "rates": {"about": "Rates are by transition-state theory, from each named method's energies on r²SCAN+rVV10's structures, with a value for each temperature. The spread is the range of the methods' logarithms. rev-vdW-DF2 and optB88-vdW are close kin, so their agreement shows little. Gases are ideal, with their translation, rigid rotation, symmetry number and spin. Calculated vibrations are r²SCAN+rVV10's harmonic ones, of the whole molecule and of the surface's light atoms that it engages. A small imaginary one counts as real, and any under 50 cm⁻¹ is raised to that. Vibrations from the clean face are r²SCAN+rVV10's harmonic ones for the same sort of state without the inhibitor, so they leave out any entropy that crowding takes. Estimated vibrations come from a rule of ours, which turns a gas's rigid motions into soft vibrations and is fitted to calculated ones, so their prefactors are only typical ones. On 919 calculated states, most of them outside that fit, it misses the free energy's thermal part by 12% on average (about 13-fold in a rate at 280 °C), and by far more with bulky ligands, so it's shifted to match a like calculated state where there is one. Every site is taken to cover 0.2 nm², to match the calculated one, to ignore its neighbours and to trap each molecule that strikes it while it's empty. Desorption follows from that by detailed balance. “At once” marks a constant over kT/h, about 10¹³ s⁻¹, where this theory fails and no spread is given. A reaction's rate is how fast an unreacted site is converted for good, if that were its only reaction. A product can fall back until its by-product leaves, or until a further step uses it up, which is assumed to take a second. Only the time that a site spends unreacted is counted, so a rate can exceed that step's. A reaction with no barrier, whose product lies below the bound molecule, is taken straight from the gas, with no wait as that molecule, so its rate is an upper limit. A layer's group that leaves as a molecule counts as lost only once it's in the gas. The rate includes the wait for a molecule, so it can't exceed the collisions, and methods that all reach that limit may still differ on the barrier. Tunnelling, other conformers and a weakly bound molecule's free gliding are left out, so the spread isn't the whole error. These are single steps on an ideal face, and not rates of growth.", "celsius": [250, 400, 550], "pressures_Pa": {"precursor": 10, "inhibitor": 100, "co-reactant": 100}}, "surfaces": {"oxidised Ru": {"is": "a disordered RuO₂ layer on Ru(0001), with 3.8 OH per nm² (a model of ruthenium's native oxide)", "note": "This is one patch of 1.6 nm², whose sites differ from each other and from other patches', and it has many forms of much the same energy. Its thickness and oxygen content were set, and not calculated. In r²SCAN+rVV10 some of its Ru have weak moments, which weren't checked against a measurement.", "work_function_eV": {"r²SCAN+rVV10": 5.54}}, "SiO₂": {"is": "amorphous SiO₂ with 4.1 OH per nm²", "note": "This is one patch of 1.5 nm² of one glass, whose sites differ from each other and from other patches'. It has strained small rings, and hollows about 5 Å deep.", "slab's_band_edges_from_the_vacuum_eV": {"r²SCAN+rVV10": {"highest_filled": -8.15, "lowest_empty": -1.93}, "HSE06-D3(BJ)": {"highest_filled": -9.09, "lowest_empty": -1.75}}}}, "precursor_on_the_clean_surfaces": {"oxidised Ru": {"cell": "1.57 nm², 132 atoms before the gas, 1×1 k-points and 540 eV", "doubts": ["Some of these results are doubtful; see the notes after them."], "whole_molecule": {"held_by": "1 bond between its Mo and the face's O, 2 bonds between its Cl and the face's Ru and 1 hydrogen bond between its Cl and the face's H", "shortest_distances_Å": {"its Mo to the face's O": 1.87, "its Cl to the face's Ru": 2.32, "its Cl to the face's H": 2.2}, "its_most_stretched_bond": "Mo–Cl, by 16%", "bader_charge_of_the_bound_molecule_e": -0.17, "binding_energy_eV": {"r²SCAN+rVV10": -2.69, "rev-vdW-DF2": -2.16, "optB88-vdW": -2.38, "spread": "0.53 eV (20%)"}, "vibrations": "calculated", "desorption": {"log10_prefactor_per_second_at_400_C": 18.1, "log10_rate_constant_per_second": {"r²SCAN+rVV10": [-6.6, -1.1, 2.4], "rev-vdW-DF2": [-1.5, 2.9, 5.7], "optB88-vdW": [-3.6, 1.3, 4.3], "spread": [5.1, 4.0, 3.3]}}}, "fastest_reaction_by_r²SCAN+rVV10_at_400_C": {"equation": "MoCl₅ → MoCl₄* + Cl*", "doubts": ["Some of these results are doubtful; see the notes after them."], "sort": "scission of its Mo–Cl bond", "lengths_at_its_top_Å": {"Mo–Cl, parting": 3.28}, "bader_charge_of_the_gas's_atoms_at_its_end_e": -0.11, "reaction_energy_eV": {"r²SCAN+rVV10": -2.77, "rev-vdW-DF2": -2.17, "optB88-vdW": -2.41, "spread": "0.60 eV (22%)"}, "vibrations": "calculated", "log10_prefactor_per_second_at_400_C": 12.3, "notes_on_the_results": {"doubts": ["By r²SCAN+rVV10 at 400 °C its product mostly falls back, so its rate rests on the assumed further step, and would be higher if that is quicker.", "Another proposed path, which might be lower, came to nothing in DFT."]}}, "notes_on_the_results": {"doubts": ["The face has rearranged under the bound molecule, in that 1 of its Ru–O bonds parted. The binding includes that, and no barrier to it was searched for.", "In r²SCAN+rVV10 the sizes of the face's moments grow by 3 μB in all under the bound molecule, and the binding includes that change."]}}, "SiO₂": {"cell": "1.45 nm², 101 atoms before the gas, 1×1 k-points and 540 eV", "whole_molecule": {"held_by": "1 bond between its Mo and the face's O and 1 hydrogen bond between its Cl and the face's H", "shortest_distances_Å": {"its Mo to the face's O": 2.28, "its Cl to the face's H": 2.11}, "bader_charge_of_the_bound_molecule_e": -0.04, "binding_energy_eV": {"r²SCAN+rVV10": -1.08, "rev-vdW-DF2": -0.9, "optB88-vdW": -1.18, "HSE06-D3(BJ)": -1.15, "spread": "0.28 eV (26%)"}, "vibrations": "calculated", "desorption": {"log10_prefactor_per_second_at_400_C": 17.6, "log10_rate_constant_per_second": {"r²SCAN+rVV10": [8.3, 10.4, 11.7], "rev-vdW-DF2": [10.0, 11.7, 12.8], "optB88-vdW": [7.4, 9.7, 11.1], "HSE06-D3(BJ)": [7.6, 9.9, 11.3], "spread": [2.6, 2.0, 1.7]}}}, "fastest_reaction_by_r²SCAN+rVV10_at_400_C": {"equation": "O–H* + MoCl₅ → O–MoCl₄* + HCl", "doubts": ["Some of these results are doubtful; see the notes after them."], "sort": "exchange of its Cl with the face's O–H", "lengths_at_its_top_Å": {"O–H, parting": 1.83, "H–Cl, forming": 1.31, "Mo–O, forming": 1.96}, "reaction_energy_with_the_by_product_in_the_gas_eV": {"r²SCAN+rVV10": -0.2, "rev-vdW-DF2": -0.15, "optB88-vdW": -0.4, "HSE06-D3(BJ)": -0.35, "spread": "0.25 eV (125%)"}, "the_same_with_the_product_settled_to_a_lower_form_which_the_rates_do_not_use_eV": {"r²SCAN+rVV10": -0.67, "rev-vdW-DF2": -0.5, "optB88-vdW": -0.65, "HSE06-D3(BJ)": -0.72, "spread": "0.22 eV (33%)"}, "desorption_barrier_of_the_by_product_eV": {"r²SCAN+rVV10": 0.34, "rev-vdW-DF2": 0.31, "optB88-vdW": 0.4, "HSE06-D3(BJ)": 0.37, "spread": "0.09 eV (26%)"}, "vibrations": "calculated", "log10_prefactor_per_second_at_400_C": 13.3, "notes_on_the_results": {"doubts": ["Another proposed path, which might be lower, came to nothing in DFT."]}}, "other_reactions": [{"equation": "MoCl₅ → MoCl₄* + Cl*", "no_result": "DFT followed it, but its top, its product or its rate was unsound, so its values are left out. As calculated it wasn't clearly faster than those that are given, though it might be."}]}}, "inhibitor_on_the_clean_surfaces": {"oxidised Ru": {"cell": "1.57 nm², 132 atoms before the gas, 1×1 k-points and 540 eV", "whole_molecule": {"held_by": "1 bond between its O and the face's Ru and 1 hydrogen bond between its H and the face's O", "shortest_distances_Å": {"its O to the face's Ru": 2.14, "its H to the face's O": 1.61}, "its_most_stretched_bond": "O–H, by 4%", "bader_charge_of_the_bound_molecule_e": 0.11, "binding_energy_eV": {"r²SCAN+rVV10": -1.51, "rev-vdW-DF2": -1.23, "optB88-vdW": -1.36, "spread": "0.28 eV (19%)"}, "vibrations": "calculated", "desorption": {"log10_prefactor_per_second_at_400_C": 17.4, "log10_rate_constant_per_second": {"r²SCAN+rVV10": [4.0, 7.0, 8.9], "rev-vdW-DF2": [6.7, 9.1, 10.6], "optB88-vdW": [8.1, 9.8]}}}, "fastest_reaction_by_r²SCAN+rVV10_at_400_C": {"equation": "OH* + AcOH → OAc* + H₂O", "doubts": ["Some of these results are doubtful; see the notes after them."], "sort": "condensation of its O–H with the face's O–H group", "desorption_barrier_of_the_by_product_eV": {"r²SCAN+rVV10": 0.83, "rev-vdW-DF2": 0.75, "optB88-vdW": 0.83, "spread": "0.08 eV (10%)"}, "vibrations": "calculated", "notes_on_the_results": {"doubts": ["No barrier was found on the path to its product, so its rate is an upper limit."]}}, "other_reactions": [{"equation": "AcOH → OAc* + H*, by O–H scission", "doubts": ["Some of these results are doubtful; see the notes after them."], "r²SCAN+rVV10": {"reaction_energy_eV": -1.51}, "notes_on_the_results": {"doubts": ["At 400 °C its product mostly falls back.", "Another proposed path, which might be lower, came to nothing in DFT.", "Its saddle is very loose, or another motion's."]}}]}, "SiO₂": {"cell": "1.45 nm², 101 atoms before the gas, 1×1 k-points and 540 eV", "whole_molecule": {"held_by": "2 hydrogen bonds between its O and the face's H and 1 hydrogen bond between its H and the face's O", "shortest_distances_Å": {"its O to the face's H": 1.74, "its H to the face's O": 1.82}, "bader_charge_of_the_bound_molecule_e": 0.03, "binding_energy_eV": {"r²SCAN+rVV10": -1.1, "rev-vdW-DF2": -1.05, "optB88-vdW": -1.18, "HSE06-D3(BJ)": -1.12, "ωB97M-V": -1.06, "spread": "0.13 eV (12%)"}, "vibrations": "calculated", "desorption": {"log10_prefactor_per_second_at_400_C": 17.6, "log10_rate_constant_per_second": {"r²SCAN+rVV10": [8.2, 10.3, 11.6], "rev-vdW-DF2": [8.7, 10.7, 11.9], "optB88-vdW": [7.4, 9.7, 11.1], "HSE06-D3(BJ)": [8.0, 10.2, 11.5], "ωB97M-V": [8.6, 10.6, 11.8], "spread": [1.3, 1.0, 0.8]}}}, "fastest_reaction_by_r²SCAN+rVV10_at_400_C": {"equation": "OH* + AcOH → OAc* + H₂O", "sort": "condensation of its O–H with the face's O–H group", "lengths_at_its_top_Å": {"O–H, parting": 1.17, "Si–O, parting": 1.78, "H–O, forming": 1.22, "Si–O, forming": 1.84}, "the_same_with_the_product_settled_to_a_lower_form_which_the_rates_do_not_use_eV": {"r²SCAN+rVV10": -0.14, "rev-vdW-DF2": -0.14, "optB88-vdW": -0.2, "HSE06-D3(BJ)": -0.17, "ωB97M-V": -0.16, "spread": "0.06 eV (43%)"}, "desorption_barrier_of_the_by_product_eV": {"r²SCAN+rVV10": 0.55, "rev-vdW-DF2": 0.53, "optB88-vdW": 0.59, "HSE06-D3(BJ)": 0.54, "ωB97M-V": 0.48, "spread": "0.11 eV (20%)"}, "vibrations": "calculated", "log10_prefactor_per_second_at_400_C": 12.3}, "other_reactions": [{"equation": "AcOH → OAc* + H*, by O–H scission, opening one of the face's Si–O bonds", "doubts": ["Its top is the highest structure on the lowest way through all that DFT's search calculated, and may be no true saddle.", "Some of these results are doubtful; see the notes after them."], "r²SCAN+rVV10": {"reaction_energy_eV": -0.92}, "notes_on_the_results": {"doubts": ["At 400 °C its product mostly falls back.", "Its top has no imaginary vibration among the atoms that were moved, so it's very flat, or needs more of the face to move."]}}]}}, "inhibitor_layers": {"oxidised Ru": {"form": "a layer of C₂H₃O₂ from AcOH, held by O–Ru bonds, in place of some of the face's OH (AcOH + OH* → C₂H₃O₂* + H₂O)", "doubts": ["Some of these results are doubtful; see the notes after them."], "molecules_in_the_cell": 6, "molecules_per_nm2": 3.8, "height_Å": 2.7, "bonds_to_the_face": {"O–Ru": {"for_each_molecule": 2.3, "mean_Å": 2.13}}, "share_of_the_face_hidden_from_above": 0.63, "widest_opening_from_above_Å": 4.7, "widest_opening_with_one_missing_Å": 4.7, "energy_of_adding_the_first_eV": {"r²SCAN+rVV10": -1.12, "rev-vdW-DF2": -1.0, "optB88-vdW": -1.07, "spread": "0.12 eV (11%)"}, "loss_by_heat": {"equation": "C₂H₃O₂* → C₂H₃O* + O*", "doubts": ["An acid's layer on a metal may also decompose by C–H scission, which wasn't searched, and so may go far sooner than this.", "Some of these results are doubtful; see the notes after them."], "reaction_energy_eV": {"r²SCAN+rVV10": 1.71, "rev-vdW-DF2": 1.51, "optB88-vdW": 1.54, "spread": "0.20 eV (12%)"}, "vibrations": "estimated", "log10_rate_of_crossing_its_top_per_molecule_per_second": {"r²SCAN+rVV10": [-6.4, -2.0, 0.9], "rev-vdW-DF2": [-4.8, -0.7, 1.9], "optB88-vdW": [-5.2, -1.0, 1.7], "spread": [1.6, 1.3, 1.0]}, "notes_on_the_results": {"doubts": ["By r²SCAN+rVV10 at 400 °C its product mostly falls back, so its rate of crossing is an upper limit on its decomposing by this path.", "In C₂H₃O₂* → C₂H₃O* + O* nothing was followed to the gas. Its products lie where the path ended, which may be far above their lowest places. So the molecule may decompose nearly as fast as it crosses that top.", "A path with a saddle 0.18 eV lower was passed over, for its poorer product or its other stages.", "The layer is crowded, in that its weakest molecule gains 0.8 eV less than a lone one in r²SCAN+rVV10. Any one molecule's loss can relieve that, so a fast loss may only thin the layer."]}}, "loss_by_H₂": {"equation": "C₂H₃O₂* + H₂ → AcOH + H*", "doubts": ["Some of these results are doubtful; see the notes after them."], "reaction_energy_with_the_by_product_in_the_gas_eV": {"r²SCAN+rVV10": 1.23, "rev-vdW-DF2": 1.16, "optB88-vdW": 1.35, "spread": "0.19 eV (15%)"}, "vibrations": "calculated", "log10_rate_per_molecule_per_second": {"r²SCAN+rVV10": [-3.6, -1.4, -0.4], "rev-vdW-DF2": [-3.8, -2.1, -1.0], "optB88-vdW": [-4.8, -2.4, -1.3], "spread": [1.2, 1.0, 0.9]}, "notes_on_the_results": {"doubts": ["The layer is crowded, in that its weakest molecule gains 0.8 eV less than a lone one in r²SCAN+rVV10. Any one molecule's loss can relieve that, so a fast loss may only thin the layer."]}}, "notes_on_the_results": {"doubts": ["The single point of the cell with 3 molecules lies 0.06 eV above its relaxation's last energy, so the two are in unlike electronic states.", "The program warned of the cell with 3 molecules (lower energy magnetic state).", "The program warned of the cell with 4 molecules (lower energy magnetic state)."]}}, "SiO₂": {"form": "a layer of C₂H₃O₂ from AcOH, held by O–Si bonds, in place of some of the face's OH (AcOH + OH* → C₂H₃O₂* + H₂O)", "molecules_in_the_cell": 5, "molecules_per_nm2": 3.4, "height_Å": 2.2, "bonds_to_the_face": {"O–Si": {"for_each_molecule": 1.0, "mean_Å": 1.65}}, "hydrogen_bonds": {"the face's O–H to its O": {"for_each_molecule": 0.2, "mean_Å": 1.73}}, "share_of_the_face_hidden_from_above": 0.6, "widest_opening_from_above_Å": 4.5, "widest_opening_with_one_missing_Å": 7.0, "face's_protons_left_in_the_cell": {"O–H": 1}, "energy_of_adding_the_first_eV": {"r²SCAN+rVV10": -0.14, "rev-vdW-DF2": -0.14, "optB88-vdW": -0.2, "HSE06-D3(BJ)": -0.17, "ωB97M-V": -0.16, "spread": "0.06 eV (43%)"}, "loss_by_heat": {"equation": "C₂H₃O₂* + H* → AcOH", "doubts": ["Some of these results are doubtful; see the notes after them."], "reaction_energy_with_the_by_product_in_the_gas_eV": {"r²SCAN+rVV10": 1.58, "rev-vdW-DF2": 1.35, "optB88-vdW": 1.54, "HSE06-D3(BJ)": 1.57, "ωB97M-V": 1.6, "spread": "0.25 eV (16%)"}, "vibrations": "calculated", "log10_rate_per_molecule_per_second": {"r²SCAN+rVV10": [3.3, 5.9, 7.3], "rev-vdW-DF2": [4.8, 6.9, 8.1], "optB88-vdW": [3.9, 6.5, 7.9], "HSE06-D3(BJ)": [2.8, 6.8], "ωB97M-V": [3.3, 5.8, 7.3]}, "notes_on_the_results": {"doubts": ["The step C₂H₃O₂* + H* → AcOH uses up a cell's 1 remaining acidic H, so by itself it can take at most 1 of its 5 molecules, and only thins the layer.", "The layer is crowded, in that its weakest molecule gains 0.3 eV less than a lone one in r²SCAN+rVV10. Any one molecule's loss can relieve that, so a fast loss may only thin the layer."]}}, "loss_by_H₂": {"equation": "C₂H₃O₂* + H₂ → AcOH + H*", "doubts": ["Some of these results are doubtful; see the notes after them."], "reaction_energy_with_the_by_product_in_the_gas_eV": {"r²SCAN+rVV10": 1.15, "rev-vdW-DF2": 1.04, "optB88-vdW": 1.22, "HSE06-D3(BJ)": 1.04, "ωB97M-V": 1.14, "spread": "0.18 eV (16%)"}, "vibrations": "calculated", "log10_rate_per_molecule_per_second": {"r²SCAN+rVV10": [-12.8, -9.3, -7.0], "rev-vdW-DF2": [-12.8, -9.2, -7.0], "optB88-vdW": [-13.4, -9.7, -7.4], "HSE06-D3(BJ)": [-13.0, -9.4, -7.1], "ωB97M-V": [-14.5, -10.6, -8.1], "spread": [1.7, 1.4, 1.1]}, "notes_on_the_results": {"doubts": ["The layer is crowded, in that its weakest molecule gains 0.3 eV less than a lone one in r²SCAN+rVV10. Any one molecule's loss can relieve that, so a fast loss may only thin the layer."]}}}}, "precursor_on_a_full_layer": {"oxidised Ru": {"note": "These take the layer as given, though r²SCAN+rVV10 doesn't show it to stay at 550 °C.", "cell": "1.57 nm², with 162 atoms in the slab and its layer, 1×1 k-points and a cutoff of 540 eV", "doubts": ["Some of these results are doubtful; see the notes after them."], "not_searched": ["No further reaction was searched, since in the learned potential the precursor reacts freely with the face itself."], "whole_molecule": {"held_by": "bonding of its Mo to the face's O and bonding of its Cl to the face's Ru", "shortest_distances_Å": {"its Cl to the face's Ru": 2.38, "its Mo to the face's O": 1.85}, "height_of_its_Mo_above_the_undisturbed_layer's_highest_heavy_atom_Å": -1.5, "bader_charge_of_the_bound_molecule_e": -0.26, "binding_energy_eV": {"r²SCAN+rVV10": -1.52, "rev-vdW-DF2": -1.1, "optB88-vdW": -1.37, "spread": "0.42 eV (28%)"}, "vibrations": "estimated", "desorption": {"log10_prefactor_per_second_at_400_C": 19.0, "log10_rate_constant_per_second": {"r²SCAN+rVV10": [4.9, 8.1, 10.0], "rev-vdW-DF2": [9.0, 11.2, 12.6], "optB88-vdW": [6.3, 9.2, 10.9], "spread": [4.1, 3.1, 2.6]}}}, "fastest_reaction_by_r²SCAN+rVV10_at_400_C": {"equation": "MoCl₅ → MoCl₄* + Cl*", "doubts": ["Some of these results are doubtful; see the notes after them."], "sort": "scission of its Mo–Cl bond", "lengths_at_its_top_Å": {"Mo–Cl, parting": 3.05}, "reaction_energy_eV": {"r²SCAN+rVV10": -2.12, "rev-vdW-DF2": -1.56, "optB88-vdW": -1.78, "spread": "0.56 eV (26%)"}, "vibrations": "from the clean face and estimated", "notes_on_the_results": {"doubts": ["By r²SCAN+rVV10 at 400 °C its product mostly falls back, so its rate rests on the assumed further step, and would be higher if that is quicker.", "Other bonds changed too, or an inhibitor was pushed up, and the energies include that."]}}, "notes_on_the_results": {"doubts": ["Other bonds changed too, or an inhibitor was pushed up, and the energies include that."]}}, "SiO₂": {"note": "These take the layer as given, though r²SCAN+rVV10 doesn't show it to stay at 250 or 400 or 550 °C.", "cell": "1.45 nm², with 126 atoms in the slab and its layer, 1×1 k-points and a cutoff of 540 eV", "not_searched": ["The clean face's reaction MoCl₅ → MoCl₄* + Cl* wasn't searched here."], "whole_molecule": {"held_by": "bonding of its Mo to an inhibitor's O", "shortest_distances_Å": {"its Mo to an inhibitor's O": 2.13}, "height_of_its_Mo_above_the_undisturbed_layer's_highest_heavy_atom_Å": 0.5, "bader_charge_of_the_bound_molecule_e": -0.12, "binding_energy_eV": {"r²SCAN+rVV10": -1.18, "rev-vdW-DF2": -0.99, "optB88-vdW": -1.22, "HSE06-D3(BJ)": -1.16, "spread": "0.23 eV (19%)"}, "vibrations": "estimated", "desorption": {"log10_prefactor_per_second_at_400_C": 17.6, "log10_rate_constant_per_second": {"r²SCAN+rVV10": [6.7, 9.2, 10.7], "rev-vdW-DF2": [8.5, 10.6, 11.8], "optB88-vdW": [6.4, 8.9, 10.5], "HSE06-D3(BJ)": [6.9, 9.3, 10.8], "spread": [2.1, 1.7, 1.3]}}}, "other_reactions": [{"equation": "O–H* + MoCl₅ → O–MoCl₄* + HCl", "r²SCAN+rVV10": {"reaction_energy_with_the_by_product_in_the_gas_eV": 0.45}}]}}, "precursor_on_a_layer_with_one_molecule_missing": {"oxidised Ru": {"note": "These take the layer as given, though r²SCAN+rVV10 doesn't show it to stay at 550 °C.", "cell": "1.57 nm², with 157 atoms in the slab and its layer, 1×1 k-points and a cutoff of 540 eV", "doubts": ["Some of these results are doubtful; see the notes after them."], "whole_molecule": {"held_by": "bonding of its Mo to the face's O, bonding of its Cl to the face's Ru and hydrogen bonding of its Cl to the face's H", "shortest_distances_Å": {"its Cl to the face's H": 2.0, "its Cl to the face's Ru": 2.4, "its Mo to the face's O": 1.9}, "height_of_its_Mo_above_the_undisturbed_layer's_highest_heavy_atom_Å": -1.3, "bader_charge_of_the_bound_molecule_e": -0.36, "binding_energy_eV": {"r²SCAN+rVV10": -1.98, "rev-vdW-DF2": -1.6, "optB88-vdW": -1.84, "spread": "0.38 eV (19%)"}, "vibrations": "estimated", "desorption": {"log10_prefactor_per_second_at_400_C": 19.0, "log10_rate_constant_per_second": {"r²SCAN+rVV10": [0.4, 4.6, 7.2], "rev-vdW-DF2": [4.1, 7.4, 9.5], "optB88-vdW": [1.8, 5.6, 8.1], "spread": [3.7, 2.8, 2.3]}}}, "fastest_reaction_by_r²SCAN+rVV10_at_400_C": {"equation": "[C₂H₃O₂]* + MoCl₅ → Cl* + [C₂H₃O₂]MoCl₄*, where the inhibitor's group is in square brackets", "doubts": ["Some of these results are doubtful; see the notes after them."], "sort": "an attack at the O that anchors the inhibitor, with a ligand going to the face's Ru", "reaction_energy_eV": {"r²SCAN+rVV10": -2.46, "rev-vdW-DF2": -1.95, "optB88-vdW": -2.22, "spread": "0.51 eV (21%)"}, "vibrations": "estimated", "notes_on_the_results": {"doubts": ["No barrier was found on the path to its product. By r²SCAN+rVV10 at 400 °C its product mostly falls back, so its rate rests on the assumed further step, and would be higher if that is quicker.", "That nothing hinders its way from the gas is the learned potential's finding alone.", "The search met a form of the layer that lies 0.27 eV below the one that it was given, and its energies count from that.", "Other bonds changed too, or an inhibitor was pushed up, and the energies include that."]}}, "other_reactions": [{"equation": "MoCl₅ → MoCl₄* + Cl*", "doubts": ["Some of these results are doubtful; see the notes after them."], "r²SCAN+rVV10": {"reaction_energy_eV": -2.03}, "notes_on_the_results": {"doubts": ["At 400 °C its product mostly falls back.", "The search met a form of the layer that lies 0.27 eV below the one that it was given, and its energies count from that.", "Other bonds changed too, or an inhibitor was pushed up, and the energies include that."]}}], "notes_on_the_results": {"doubts": ["The search met a form of the layer that lies 0.27 eV below the one that it was given, and its energies count from that.", "Other bonds changed too, or an inhibitor was pushed up, and the energies include that."]}}, "SiO₂": {"note": "These take the layer as given, though r²SCAN+rVV10 doesn't show it to stay at 250 or 400 or 550 °C.", "cell": "1.45 nm², with 121 atoms in the slab and its layer, 1×1 k-points and a cutoff of 540 eV", "not_searched": ["The clean face's reaction MoCl₅ → MoCl₄* + Cl* wasn't searched here."], "whole_molecule": {"held_by": "bonding of its Mo to an inhibitor's O", "shortest_distances_Å": {"its Mo to an inhibitor's O": 2.14}, "height_of_its_Mo_above_the_undisturbed_layer's_highest_heavy_atom_Å": 0.5, "bader_charge_of_the_bound_molecule_e": -0.11, "binding_energy_eV": {"r²SCAN+rVV10": -1.14, "rev-vdW-DF2": -0.94, "optB88-vdW": -1.15, "HSE06-D3(BJ)": -1.1, "spread": "0.21 eV (18%)"}, "vibrations": "estimated", "desorption": {"log10_prefactor_per_second_at_400_C": 17.7, "log10_rate_constant_per_second": {"r²SCAN+rVV10": [6.8, 9.3, 10.8], "rev-vdW-DF2": [8.7, 10.8, 12.0], "optB88-vdW": [6.8, 9.2, 10.8], "HSE06-D3(BJ)": [7.2, 9.6, 11.1], "spread": [1.9, 1.6, 1.2]}}}, "fastest_reaction_by_r²SCAN+rVV10_at_400_C": {"equation": "O–H* + MoCl₅ → O–MoCl₄* + HCl", "sort": "exchange of its Cl with the face's O–H", "lengths_at_its_top_Å": {"O–H, parting": 1.38, "H–Cl, forming": 1.45, "Mo–O, forming": 2.04}, "reaction_energy_with_the_by_product_in_the_gas_eV": {"r²SCAN+rVV10": -0.22, "rev-vdW-DF2": -0.12, "optB88-vdW": -0.33, "HSE06-D3(BJ)": -0.41, "spread": "0.29 eV (132%)"}, "desorption_barrier_of_the_by_product_eV": {"r²SCAN+rVV10": 0.2, "rev-vdW-DF2": 0.21, "optB88-vdW": 0.27, "HSE06-D3(BJ)": 0.22, "spread": "0.07 eV (35%)"}, "vibrations": "calculated and from the clean face and estimated", "log10_prefactor_per_second_at_400_C": 13.2}, "other_reactions": [{"equation": "[C₂H₃O₂]* + MoCl₅ → Cl* + [C₂H₃O₂]MoCl₄, where the inhibitor's group is in square brackets", "doubts": ["Some of these results are doubtful; see the notes after them."], "r²SCAN+rVV10": {"reaction_energy_with_the_by_product_in_the_gas_eV": -0.09}, "notes_on_the_results": {"doubts": ["Its saddle wasn't followed down to the reactants and the products.", "Its saddle is so flat that the precursor's and the reacting atoms' vibrations show no unstable mode, so it may be only a shoulder."]}}]}}, "comparison": {"about": "These are calculated steps on ideal slabs, and no forecast of whether or where a film grows, even where the methods agree. A rule that we built on such steps called 22 of 50 published cases of selective deposition rightly (44%), where always saying “no selectivity” gets 25. What follows comes from the same states as the rates above. The precursor's uptake is how often an empty site gains it for at least a second. Where the bound molecule stays that long, every collision is assumed to count, less any that a calculated saddle before that state turns back. Otherwise it's the collisions times the chance of its likeliest reaction that leaves its central atom there. It has a range where a product can fall back or carry that atom off, or where the whole molecule, if it ignored its neighbours, would fill most sites but leaves within a second, as the further step that uses that state up takes a second or no time. Where r²SCAN+rVV10 has a by-product leave within that second, its calculated exit is the further step, and gives no range. By our own criterion the inhibitor stays where a lone molecule takes the layer's form within 100 s at 100 Pa, and then can't return to the gas within a second. A form that loses an H to a metal, or an acidic one to a bare metallic nitride's N or a metal's adsorbed O (whose hop to the metal is assumed), stays instead unless it's over 0.2 eV uphill in free energy, with that H adsorbed or gone as H₂ at 0.1 Pa, and always where we lack the H's energy. The layer is then taken to be complete, unless heat removes one of its molecules, or takes one over the top of a scission on a metal (other than a β hydrogen's), within a second, which may only thin it, and the precursor then has no rate. Nor has it where a form that wouldn't last crosses such a top, or loses one of two fragments other than H, sooner than it returns to the gas. Otherwise, where no form stays the surface is taken to be clean, though a few molecules may still break there, and where only another form does, whose layer wasn't calculated, the precursor has no rate. A layer is full by our own cut-off on what a further molecule gains, and a missing molecule's site is as it was before the inhibitor came. Further bonds, cross-links and reactions of a molecule's leftover ligands are left out, and only a few sorts of loss were searched. A form that has given off a by-product is assumed not to return, though on a hydroxylated oxide it might, by taking a neighbouring OH's proton.", "the_inhibitor's_fate": {"oxidised Ru": {"note": "These leave out a possible way of decomposing, which wasn't searched.", "r²SCAN+rVV10": ["stays", "stays", "thins or decomposes"], "rev-vdW-DF2": ["stays", "stays", "thins or decomposes"], "optB88-vdW": ["stays", "stays", "thins or decomposes"]}, "SiO₂": {"r²SCAN+rVV10": ["is thinned by heat", "is thinned by heat", "is thinned by heat"], "rev-vdW-DF2": ["is thinned by heat", "is thinned by heat", "is thinned by heat"], "optB88-vdW": ["is thinned by heat", "is thinned by heat", "is thinned by heat"], "HSE06-D3(BJ)": ["is thinned by heat", "is thinned by heat", "is thinned by heat"], "ωB97M-V": ["is thinned by heat", "is thinned by heat", "is thinned by heat"]}}, "log10_of_the_precursor's_uptake_on_oxidised Ru_over_that_on_SiO₂": {"without the inhibitor": {"r²SCAN+rVV10": [1.0, 1.8, "0.1 to 2.2"], "rev-vdW-DF2": [2.0, "-0.5 to 2.5", "-3.0 to 2.8"], "optB88-vdW": [0.0, "-0.8 to 0.4", "-3.3 to 1.0"], "spread": [2.0, 2.6, 3.4]}}, "at_400_C": {"the inhibitor": "By r²SCAN+rVV10, on oxidised Ru the inhibitor stays, and on SiO₂ it is thinned by heat. On oxidised Ru heat breaks up a better-held molecule of the layer in very roughly 10^2 s (C₂H₃O₂* → C₂H₃O* + O*, +1.7 eV), though its fragments lie so high, where its path ended, that they would nearly always rejoin. What that leaves can differ from the calculated gap. On oxidised Ru H₂ removes a better-held molecule of the layer in about 10^1 s (C₂H₃O₂* + H₂ → AcOH + H*, +1.2 eV), which may only thin it, as it's crowded. What that leaves can differ from the calculated gap. On oxidised Ru the layer may decompose far sooner than calculated, by a scission that wasn't searched. On SiO₂ heat removes a better-held molecule of the layer in about 10^-6 s (C₂H₃O₂* + H* → AcOH, +1.6 eV), but that uses up the acidic H, and so only thins it. What that leaves can differ from the calculated gap.", "without the inhibitor": "By r²SCAN+rVV10, on oxidised Ru the precursor binds by 2.7 eV and stays, and is assumed to be taken up at every collision, which is an upper limit, as any barrier on its way in is left out. On oxidised Ru the face has to rearrange to reach its bound state. On SiO₂ the precursor is taken up by reacting (O–H* + MoCl₅ → O–MoCl₄* + HCl), at about 10^2 s⁻¹. On SiO₂ that reaction may have an easier way than the one that is given, so the rate may be too low. Its calculated uptake is at least tenfold faster on oxidised Ru by r²SCAN+rVV10, but left undecided between the two by rev-vdW-DF2, but within tenfold on the two by optB88-vdW. It's over 1 s⁻¹ on both by all 3 methods."}}}